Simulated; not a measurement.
{"formula": "OsAl2", "space_group": "I4/mmm", "property": "relaxed structure and ground state", "method": {"name": "vdW-DF2", "program": "VASP 6.6.1", "in_general": "The crystal is relaxed with density functional theory in VASP, a plane-wave PAW code, using vdW-DF2, a nonlocal van der Waals functional, with spin. DFT starts from a learned potential's guess (PET-MAD or PET-OMat) where that lies near the starting structure, and from the starting structure too where the guess goes far. A few collinear magnetic orders are tried wherever a moment survives, and the relaxation keeps the starting symmetry unless such an order lowers it. All this is at 0 K, for perfectly ordered crystals, without zero-point energy, spin–orbit coupling or a Hubbard U. VASP gives the energies, forces and stresses, and our own optimiser moves the atoms and the cell, with the stress corrected for the finite cutoff."}, "values": {"volume_Å3_per_atom": 14.71, "density_g_per_cm3": 9.19, "formation_energy_eV_per_atom": -0.575, "band_gap_eV": 0.26, "least_direct_gap_eV": 1.11, "magnetic_order": "none"}, "structure": {"cell": {"a": 3.243, "c": 8.394}, "sites": [["Os", "2a", 0, 0, 0], ["Al", "4e", 0, 0, 0.3373]], "relaxed_in": "vdW-DF2", "starting_structure": "a calculated one from the Materials Project", "before_relaxation": {"space_group": "I4/mmm", "cell": {"a": 3.155, "c": 8.303}, "sites": [["Os", "2a", 0, 0, 0], ["Al", "4e", 0, 0, 0.3387]]}}, "notes_on_the_results": {"notes": ["Relaxed OsAl₂: space group I4/mmm, 3 atoms in the primitive cell, 14.71 Å³ per atom, 9.19 g/cm³", "Neighbours: Os has 10 Al (8 at 2.67 and 2 at 2.83 Å). Al has 5 Os (4 at 2.67 and 1 at 2.83 Å) and 5 Al (4 at 2.72 and 1 at 2.73 Å). The shortest Os–Os distance is 3.24 Å.", "Formation energy: −0.575 eV per atom, from hcp Os (space group P6_3/mmc) and fcc Al (space group Fm-3m).", "Magnetism: no moments survive from a start with parallel spins.", "Band gap (vdW-DF2): 0.26 eV, indirect, from a point near k = (0.21, 0.21, 0) to a point near k = (0.32, 0.31, 1). The least direct gap is 1.11 eV, at a point near k = (0.5, 0.34, 0.52). Here k is in the reciprocal axes of the conventional cell."]}, "run_times": {"this_calculation": ["VASP, vdW-DF2 single point, 2 runs (3 atoms): 20 s (512 k-points) and 23 s (128 k-points, spin-polarised, light settings) on 16 vCPUs (Intel Xeon).", "The learned potential PET-OMat, finite-difference Hessian to precondition DFT's relaxation, 2 runs (3 atoms): 11 s each on 4 vCPUs (AMD EPYC).", "VASP, vdW-DF2 relaxation, 2 runs (3 atoms): 50 s (512 k-points, 3 steps) and 1.9 min (200 k-points, 4 steps) on 16 vCPUs (Intel Xeon).", "VASP, vdW-DF2 single point with band energies (3 atoms, 512 k-points, bands at 400 k-points): 40 s on 16 vCPUs (AMD EPYC).", "Together these used 67 vCPU-minutes."]}}